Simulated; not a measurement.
{"formula": "Ag3BiO3", "space_group": "I4_1", "property": "point defect", "of": {"defect": "C on O's site", "site": ["O", "8b", 0.0376, 0.9075, 0.6637]}, "method": {"name": "HSE06 supercell at one k-point, with the atoms held where r²SCAN left them after a search in PBEsol, and corrected for its size", "program": "VASP 6.6.1, with our DFT code for the band gap and the permittivities, and pydefect 0.10.1 for the correction"}, "notes": ["Only the nearest neighbours are listed, so longer bonds may be left out.", "In such a compound of Bi, HSE06's gap may be too wide as well as too narrow, and the levels' depths err with it.", "The remaining notes are on the crystal's structure and ground state.", "r²SCAN puts Cu's and Ag's filled d levels too high, so such a compound's gap is typically 0.8 to 1.5 eV too narrow, and can close."], "caution": "Some of these results are doubtful; see the notes after them.", "values": {"host_band_gap_eV": 2.62, "stable_charges": null, "transition_levels": [{"charges": "+2/+1", "above_valence_band_eV": 0.69, "below_conduction_band_eV": 1.93}, {"charges": "+1/-2", "above_valence_band_eV": null, "below_conduction_band_eV": null}]}, "structure": {"cell": {"a": 14.276, "c": 8.783}, "sites": [["Ag", "8b", 0.0001, 0.2295, 0], ["Ag", "8b", 0.0263, 0.5886, 0.1168], ["Ag", "8b", 0.054, 0.4095, 0.7849], ["Ag", "8b", 0.0595, 0.9169, 0.2253], ["Ag", "8b", 0.1449, 0.1965, 0.7666], ["Ag", "8b", 0.1492, 0.7158, 0.2464], ["Bi", "8b", 0.0986, 0.7783, 0.6299], ["Bi", "8b", 0.0994, 0.2716, 0.3777], ["O", "8b", 0.0376, 0.9075, 0.6637], ["O", "8b", 0.0354, 0.3994, 0.3377], ["O", "8b", 0.0443, 0.2822, 0.6525], ["O", "8b", 0.0429, 0.7945, 0.3617], ["O", "8b", 0.1254, 0.245, 0.1317], ["O", "8b", 0.1277, 0.7558, 0.8762]], "relaxed_in": "r²SCAN", "starting_structure": "a measured one from the Crystallography Open Database"}, "ground_state": {"method": "r²SCAN", "program": "our DFT code", "energy_above_hull_meV_per_atom": 3, "magnetic_order": "none"}, "notes_on_the_results": {"notes": ["Charges from +2 to −2 were calculated, in a supercell of 112 atoms whose images lie 11.0 Å apart. There, at one mean-value k-point, away from Γ, VASP relaxed 18 defect structures with PBEsol, and then, with r²SCAN, the best at each charge that the defect held. A relaxation stops, often at its first step in the second functional, once it is predicted to gain under 4 meV more in the first or 8 meV in the second, and that gain is counted. One that runs out of steps may have up to 50 meV left. The size correction (after Kumagai and Oba) uses a static permittivity of 15.0 to 17.0 by axis. Of three sites it is on the one that is lowest at a charge of −2, by 0.53 and 0.61 eV in PBEsol. Its other charges were started only there, and on another site its levels may differ. Of the six sites that O has, only three were calculated.", "VASP then ran HSE06 on five of the defect's structures and on the perfect cell, with the atoms held. Those are the states that were stable in r²SCAN or might become so, and the hybrid hasn't tested any other charge. The valence-band top is the perfect cell's highest level, moved by r²SCAN's step from its k-point to the true top, and the gap of 2.6 eV is HSE06's by our DFT code. These values leave out spin–orbit coupling, which narrows the ground state's gap by 0.08 eV.", "The study in r²SCAN has these doubts. The closed shell at a charge of 0 came out unstable beside a stable open one, from whose structure it wasn't started. So a lower form or spin of it may have been missed, and its energy and levels aren't settled. That charge may be the lowest in mid-gap, so the energy there isn't settled. The hybrid ran only on its structures, so a level beside a charge of 0 isn't settled here either.", "As the Fermi level rises through the gap, the defect's charge seems to go from +2 to +1, then −2. (+2/+1) lies 0.69 eV above the valence-band top and 1.93 eV below the conduction-band bottom. (+1/−2) isn't settled, and came out 1.49 eV above the valence-band top and 1.13 eV below the conduction-band bottom. It takes more than one electron at once (negative U), and there the charge 0 lies 0.32 eV higher and −1 lies 0.20 eV higher.", "Counting from the valence-band top, the study from r²SCAN's energies, in the same gap, has (+2/+1) at 0.85 eV; (+1/−2) at 1.55 eV. Not all of that study's levels are settled.", "At a charge of −2, it has 4 Ag at 2.12 to 2.19 Å and 1 Bi at 2.21 Å, where O had 1 Bi at 2.06 Å and 3 Ag at 2.15 to 2.50 Å, and one Ag atom has moved 1.0 Å towards the defect's site. At a charge of +1, with one unpaired electron and 53% of the atoms' spin on one O, one C and one Ag, it has 1 O at 1.30 Å and 3 Ag at 2.06 to 2.22 Å, where O had 1 Bi at 2.06 Å and 3 Ag at 2.15 to 2.50 Å (of which 1 Bi is now 3.68 Å away), and lies 1.8 Å off the site, and 2 Ag atoms have moved 0.7 to 0.8 Å off their sites. At a charge of +2, it has 1 O at 1.26 Å and 3 Ag at 2.09 to 2.21 Å, where O had 1 Bi at 2.06 Å and 3 Ag at 2.15 to 2.50 Å (of which 1 Bi is now 3.80 Å away), and lies 1.8 Å off the site, and 2 Ag atoms have moved 0.7 to 0.9 Å off their sites.", "At a charge of +2, HSE06 leaves a force of 1.9 eV/Å, net of any in the perfect cell, on an atom, so that state might gain up to some tenths of an eV by relaxing."], "on_the_method": {"known_error": "Only two deep acceptors' levels were checked, which were 0.06 and 0.13 eV deeper than measured."}}, "run_times": {"this_property": ["Our DFT code, HSE06 single point with band energies (56 atoms, 2×2×2 k-mesh, bands at 2 k-points): 8.8 min on 32 vCPUs (Intel Xeon).", "Our DFT code, r²SCAN single point with band energies (56 atoms, 24 k-points, bands at 4 k-points): 39 s on 16 vCPUs (Intel Xeon).", "Our DFT code, r²SCAN DFPT Γ-point phonons, permittivity and Born charges with their ground state (56 atoms, 3×3×3 k-mesh, further k-points of its own for the field's response): 21 min on 16 vCPUs (Intel Xeon).", "pydefect, finite-size charge corrections, 22 runs: 2 to 3 s each on 4 vCPUs (AMD EPYC), summing to 47 s.", "Its runs, timed or not, include those on the perfect crystal, and the semilocal search for the defect's structures."]}}